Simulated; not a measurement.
{"formula": "Hf3Ga2Al4", "space_group": "C2/m", "property": "relaxed structure and formation energy", "method": {"name": "r²SCAN", "program": "dft", "known_error": "On alloys and other crystals with few anions or none in our tests, it missed measured formation enthalpies by 0.05 eV per atom and volumes by 1.5% on average. Its competing phases and elements may have used any of our builds. Put on one zero, their energies agreed within 0.13 meV per atom in nine of ten, but about one magnetic run in fifty ended in another state."}, "notes": ["A learned potential took the relaxation's first steps, and DFT finished it. No distortion of lower symmetry was looked for, except any that an order of spins or orbitals brings, so the crystal may be unstable against one.", "The values with spin–orbit coupling rest on a further run, with no atom moved. All the others leave it out.", "The hull is built from a list of measured and predicted phases of these elements, in the same method. Most of those were relaxed by a learned potential and then loosely by DFT, which in a few left the potential's cell as it was.", "In our tests the cohesive energies of 22 transition metals missed by 0.4 eV per atom on average, and a compound carries its elements' errors in proportion.", "The states at the Fermi level are averaged over about 0.1 eV.", "A label such as Hf1 counts that element's sites, in the structure's order.", "The formation energy is relative to hcp Hf, α-Ga and fcc Al.", "Our list of phases has no other structure of this formula, so none was compared."], "values": {"formation_energy_eV_per_atom": -0.409, "energy_above_hull_meV_per_atom": 105, "cohesive_energy_eV_per_atom": 4.76, "band_gap_eV": 0.0, "states_at_fermi_level_per_eV_per_atom": 0.24, "unenhanced_sommerfeld_coefficient_mJ_per_K2_per_mol_of_atoms": 0.57, "density_g_per_cm3": 8.21, "volume_Å3_per_atom": 17.6, "magnetic_order": "none", "formation_energy_with_spin_orbit_eV_per_atom": -0.409, "band_gap_with_spin_orbit_eV": 0.0, "states_at_fermi_level_with_spin_orbit_per_eV_per_atom": 0.23, "dimensions_of_bonding": 3, "is_polar": false, "nearest_neighbours_Å": {"Ga–Al": 2.62, "Hf–Al": 2.83, "Hf–Ga": 2.83}, "neighbours": {"Hf1": "6 Al (4 at 2.83 and 2 at 2.88 Å), 4 Ga at 2.83 Å and 2 Hf at 3.07 Å [distorted cuboctahedron]", "Hf2": "3 Ga (1 at 2.84 and 2 at 2.86 Å), 7 Al (2 at 2.84, 2 at 3.03 and 3 at 3.11 Å) and 2 Hf at 3.07 and 3.33 Å", "Ga": "4 Al (2 at 2.62, 1 at 2.69 and 1 at 2.78 Å) and 5 Hf (2 at 2.83, 1 at 2.84 and 2 at 2.86 Å)", "Al1": "2 Ga at 2.62 Å, 5 Al (2 at 2.72, 1 at 2.90 and 2 at 3.27 Å) and 4 Hf (1 at 2.88, 2 at 3.03 and 1 at 3.11 Å)", "Al2": "2 Ga at 2.69 and 2.78 Å, 4 Al (1 at 2.71, 1 at 2.90 and 2 at 3.27 Å) and 6 Hf (2 at 2.83, 2 at 2.84 and 2 at 3.11 Å) [distorted cuboctahedron]"}, "shortest_distances_of_other_pairs_Å": {"Ga–Ga": 3.84}, "lowest_mixture_of_other_formulas": [{"formula": "Hf2Ga2Al", "space_group": "Fdd2", "share_of_atoms": 0.37, "formation_energy_eV_per_atom": -0.566, "structure_is_from": "OQMD"}, {"formula": "HfAl2", "space_group": "P6_3/mmc", "share_of_atoms": 0.333, "formation_energy_eV_per_atom": -0.512, "structure_is_from": "the Materials Project"}, {"formula": "HfGaAl2", "space_group": "I4/mmm", "share_of_atoms": 0.296, "formation_energy_eV_per_atom": -0.451, "structure_is_from": "Alexandria"}], "energy_above_that_mixture_meV_per_atom": 105}, "structure": {"cell": {"a": 13.822, "b": 4.137, "c": 6.106, "beta": 114.86}, "sites": [["Hf", "2a", 0, 0, 0], ["Hf", "4i", 0.1281, 0, 0.5501], ["Ga", "4i", 0.3544, 0, 0.7549], ["Al", "4i", 0.2243, 0, 0.1109], ["Al", "4i", 0.4532, 0, 0.2557]], "relaxed_in": "r²SCAN", "before_relaxation": {"source": "a calculated one from the Alexandria database", "space_group": "C2/m", "cell": {"a": 13.979, "b": 4.163, "c": 6.154, "beta": 115.45}, "sites": [["Hf", "2a", 0, 0, 0], ["Hf", "4i", 0.1262, 0, 0.5526], ["Ga", "4i", 0.3531, 0, 0.7489], ["Al", "4i", 0.2253, 0, 0.1133], ["Al", "4i", 0.4535, 0, 0.2544]]}}, "notes_on_the_results": {"notes": ["No lower state came from starting with parallel spins.", "Its electrons could fill whole bands, but these overlap the next by at least 0.79 eV."]}, "run_times": {"relaxation_and_ground_state": ["The learned potential PET-MAD, first guess at the structure, which DFT may not use (9 atoms): 20 s on 4 vCPUs (AMD EPYC).", "r²SCAN single point, 4 runs (9 atoms): from 12 s (192 k-points, light settings) to 32 s (192 k-points, spin-polarised, light settings) on 4 vCPUs (Intel Xeon), summing to 90 s.", "r²SCAN single point (9 atoms, 560 k-points): 14 s on 16 vCPUs (Intel Xeon).", "r²SCAN relaxation, 2 runs (9 atoms): 9 s (560 k-points, 4 steps) and 15 s (243 k-points, 6 steps) on 16 vCPUs.", "r²SCAN single point with band energies, 3 runs (9 atoms, 320 k-points): from 5 s (bands at 55 k-points) to 20 s (bands at 348 k-points) on 16 vCPUs, summing to 40 s.", "r²SCAN single point with band energies (9 atoms, 320 k-points, bands at 25 k-points): 32 s on 4 vCPUs (Intel Xeon).", "r²SCAN single point with density of states (9 atoms, 135 k-points, 1,080-point k-mesh for the density of states): 6 s on 16 vCPUs (AMD EPYC).", "r²SCAN+SOC single point with density of states (9 atoms, 135 k-points, 1,080-point k-mesh for the density of states): 31 s on 16 vCPUs (Intel Xeon).", "Together these used 40 vCPU-minutes."]}}